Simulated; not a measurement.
{"formula": "V3Co3Ga2", "space_group": "R3m", "property": "magnetic ground state among collinear orders", "method": {"name": "r²SCAN", "program": "dft", "known_error": "On metals of V to Ni other than oxides and halides in our tests, it told rightly whether a magnet has a net moment or is an antiferromagnet in 82 of 96, made strong magnets' net moments 14% too large on average, and gave moments to 13 of 22 that have no magnetic order. Its competing phases and elements may have used any of our builds. Put on one zero, their energies agreed within 0.13 meV per atom in nine of ten, but about one magnetic run in fifty ended in another state."}, "notes": ["The moments are spins alone, and a site's is that within a sphere whose radius is about 0.4 of its atom's shortest bond.", "A label such as V1 counts that element's sites, in the structure's order.", "r²SCAN puts the magnetic metals Cr, Fe and Co too low in energy beside many of their compounds, so one that has been made can seem unstable, most of all where that element is among its competing phases.", "Plain r²SCAN's moments in the antiferromagnetic metals that we tested were about right where the measured ones are large, but 1 to 2 μB too high where those are about 2 μB or less. Plain r²SCAN also gives moments, small or large, to many metals that have no magnetic order.", "r²SCAN's large moments on V made several metals' volumes over 5% too large in our tests."], "caution": "Some of these results are doubtful; see the notes after them.", "structure": {"cell": {"a": 4.107, "c": 20.147}, "sites": [["V", "3a", 0, 0, 0], ["V", "3a", 0, 0, 0.1262], ["V", "3a", 0, 0, 0.5035], ["Co", "3a", 0, 0, 0.3772], ["Co", "3a", 0, 0, 0.6245], ["Co", "3a", 0, 0, 0.8711], ["Ga", "3a", 0, 0, 0.2538], ["Ga", "3a", 0, 0, 0.7453]], "relaxed_in": "r²SCAN", "starting_structure": "a calculated one from the Alexandria database"}, "values": {"magnetic_order": "antiferromagnetic", "kind_of_order_is_decided_in_this_method": true, "net_moment_μB_per_formula_unit": 0.0, "site_moments_μB": {"V1": [0.51, -0.51], "V2": [1.55, -1.55], "V3": [0.19, -0.19], "Co1": [0.63, -0.63], "Co2": [1.34, -1.34], "Co3": [1.41, -1.41]}, "list_of_orders": [{"order": "the ground state's order (spins opposed in none of the Co3–V2 pairs at 2.88 Å, all of the Co1–V2 pairs at 2.89 Å, none of the Co2–Co3 pairs at 2.93 Å and all of the Co1–Co3 pairs at 4.05 Å)", "energy_meV_per_magnetic_atom": -11.9}, {"order": "parallel spins", "energy_meV_per_magnetic_atom": 0}, {"order": "spins opposed in all of the Co1–V2 pairs at 2.89 Å (0.4 to 1.3 μB on only 2/3 of the Co)", "energy_meV_per_magnetic_atom": 4.1}, {"order": "spins opposed in all of the Co3–V2 pairs at 2.88 Å, none of the Co1–V2 pairs at 2.89 Å, none of the Co2–Co3 pairs at 2.93 Å and all of the Co1–Co3 pairs at 4.05 Å", "energy_meV_per_magnetic_atom": 11.0}]}, "ground_state": {"method": "r²SCAN", "program": "dft", "energy_above_hull_meV_per_atom": 67}, "notes_on_the_results": {"notes": ["By their coarse meshes of k-points, the list's energies can be several meV off.", "Spins are parallel out to 2.52 Å, and opposed in all of the V1–V2 pairs at 2.54 Å and in none of the Co3–V1 pairs at 2.60 Å. That leaves out the V atoms with smaller moments.", "This is the lowest state found from 31 collinear starts. The list's distances and energies, per magnetic atom, are from rougher runs with fewer k-points, on the structure relaxed from parallel spins. With the two compared states relaxed and with the full k-points, this state lies 15.0 meV per magnetic atom below parallel spins. The list leaves out further states, from +42 up. The atoms that count as magnetic here are 2/3 of the V and all of the Co."]}}